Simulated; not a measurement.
{"formula": "RbNaTa2O6", "space_group": "P4/mmm", "property": "relaxed structure and formation energy", "method": {"name": "r²SCAN", "program": "dft", "known_error": "On oxides and halides in our tests, it missed measured formation enthalpies by 0.07 eV per atom and volumes by 1% on average. Its competing phases and elements may have used any of our builds. Put on one zero, their energies agreed within 0.13 meV per atom in nine of ten, but about one magnetic run in fifty ended in another state."}, "notes": ["A learned potential took the relaxation's first steps, and DFT finished it. No distortion of lower symmetry was looked for, except any that an order of spins or orbitals brings, so the crystal may be unstable against one.", "The values with spin–orbit coupling rest on a further run, with no atom moved. All the others leave it out.", "The hull is built from a list of measured and predicted phases of these elements, in the same method. Most of those were relaxed by a learned potential and then loosely by DFT, which in a few left the potential's cell as it was.", "In our tests the cohesive energies of 22 transition metals missed by 0.4 eV per atom on average, and a compound carries its elements' errors in proportion.", "A label such as O1 counts that element's sites, in the structure's order.", "The formation energy is relative to bcc Rb, bcc Na, bcc Ta and O₂ molecules.", "Our list of phases has no other structure of this formula, so none was compared.", "The gap in r²SCAN is typically 20 to 30% too narrow, by our tests.", "With spin–orbit coupling a gap in r²SCAN is usually too narrow, so it needn't be nearer the real one than the gap without."], "structure": {"cell": {"a": 3.989, "c": 7.969}, "sites": [["Rb", "1a", 0, 0, 0], ["Na", "1b", 0, 0, 0.5], ["Ta", "2h", 0.5, 0.5, 0.2545], ["O", "1c", 0.5, 0.5, 0], ["O", "1d", 0.5, 0.5, 0.5], ["O", "4i", 0, 0.5, 0.2597]], "relaxed_in": "r²SCAN", "before_relaxation": {"source": "a calculated one, made by putting other elements into a structure from the Materials Project or the Crystallography Open Database and relaxing it with the learned potential PET-OMat", "space_group": "P4/mmm", "cell": {"a": 4.025, "c": 8.041}, "sites": [["Rb", "1a", 0, 0, 0], ["Na", "1b", 0, 0, 0.5], ["Ta", "2h", 0.5, 0.5, 0.2543], ["O", "1c", 0.5, 0.5, 0], ["O", "1d", 0.5, 0.5, 0.5], ["O", "4i", 0, 0.5, 0.2594]]}}, "values": {"formation_energy_eV_per_atom": -2.852, "energy_above_hull_meV_per_atom": 24, "cohesive_energy_eV_per_atom": 6.33, "band_gap_eV": 2.65, "gap_is_direct": false, "least_direct_gap_eV": 2.81, "density_g_per_cm3": 7.42, "volume_Å3_per_atom": 12.68, "magnetic_order": "none", "formation_energy_with_spin_orbit_eV_per_atom": -2.849, "band_gap_with_spin_orbit_eV": 2.5, "least_direct_gap_with_spin_orbit_eV": 2.8, "dimensions_of_bonding": 3, "is_polar": false, "nearest_neighbours_Å": {"Ta–O": 1.96, "Na–O": 2.77, "Rb–O": 2.82}, "neighbours": {"Rb": "12 O (4 at 2.82 and 8 at 2.87 Å) [RbO₁₂ cuboctahedron]", "Na": "12 O (8 at 2.77 and 4 at 2.82 Å) [NaO₁₂ cuboctahedron]", "Ta": "6 O (1 at 1.96, 4 at 1.99 and 1 at 2.03 Å) [TaO₆ octahedron]", "O1": "2 Ta at 2.03 Å (180° apart) and 4 Rb at 2.82 Å", "O2": "2 Ta at 1.96 Å (180° apart) and 4 Na at 2.82 Å", "O3": "2 Ta at 1.99 Å (178° apart), 2 Na at 2.77 Å and 2 Rb at 2.87 Å"}, "shortest_distances_of_other_pairs_Å": {"Na–Ta": 3.43, "Rb–Ta": 3.47, "Ta–Ta": 3.91, "Rb–Na": 3.98, "Rb–Rb": 3.99, "Na–Na": 3.99}, "lowest_mixture_of_other_formulas": [{"formula": "NaTaO3", "space_group": "Pnma", "share_of_atoms": 0.5, "formation_energy_eV_per_atom": -2.898, "structure_is_from": "the Materials Project"}, {"formula": "RbTaO3", "space_group": "C2/m", "share_of_atoms": 0.5, "formation_energy_eV_per_atom": -2.854, "structure_is_from": "the Materials Project"}], "energy_above_that_mixture_meV_per_atom": 24}, "notes_on_the_results": {"notes": ["Through its 12 O, Na shares faces with 4 Na and 8 Ta, and corners with 4 Na. Through its 6 O, Ta shares faces with 4 Na, and corners with 6 Ta (Ta–O–Ta 178 to 180°). That count leaves out Rb.", "No moments survive from a start with parallel spins.", "The band gap is indirect, from M to Γ. The least direct gap lies at X."]}, "run_times": {"relaxation_and_ground_state": ["The learned potential PET-MAD, first guess at the structure, which DFT may not use (10 atoms): 14 s on 4 vCPUs (AMD EPYC).", "r²SCAN single point, 3 runs (10 atoms): from 4 s (75 k-points) to 9 s (64 k-points, spin-polarised) on 4 vCPUs (Intel Xeon), summing to 20 s.", "r²SCAN relaxation (10 atoms, 64 k-points, 5 steps): 9 s on 4 vCPUs (Intel Xeon).", "r²SCAN single point with band energies, 4 runs (10 atoms, 64 k-points): from 5 s (bands at 5 k-points) to 9 s (bands at 71 k-points) on 4 vCPUs (Intel Xeon), summing to 26 s.", "r²SCAN+SOC single point with band energies (10 atoms, 75 k-points, bands at 12 k-points): 9 s on 4 vCPUs (Intel Xeon).", "r²SCAN+SOC single point with band energies (10 atoms, 75 k-points, with a search for the band edges over many further k-points): 3 s on 16 vCPUs (AMD EPYC).", "Together these used 6.0 vCPU-minutes."]}}